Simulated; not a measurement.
{"title": "Selective deposition: a molecule's loss from a full layer of PhSH [benzenethiol] on amorphous HfO₂ with 6.7 OH per nm², by H₂O [water]", "notation": "A star marks what is bound to the surface. Where an atom or a bond is called the face's, it may be the layer's.", "scope": "Only a few sorts of loss were searched, and “the by-product” is whatever leaves the layer. No other isomer of what leaves was searched.", "series": [{"series": "Selective deposition: a molecule's loss from a layer of PhSH [benzenethiol] on each surface, by H₂O [water]", "what_changes": "the surface"}, {"series": "Selective deposition: a molecule's loss from a layer of each inhibitor on amorphous HfO₂ with 6.7 OH per nm², by H₂O [water]", "what_changes": "the inhibitor"}, {"series": "Selective deposition: a molecule's loss from a layer of PhSH [benzenethiol] on amorphous HfO₂ with 6.7 OH per nm², by each co-reactant", "what_changes": "the co-reactant"}], "method": {"slab": "The slab was cut from a glass that the learned potential PET-MAD-S 1.6 quenched from the melt, and that r²SCAN+rVV10 relaxed to zero stress. Its lower part is held, and carries three split water molecules. That potential placed the water, and annealed the slab, and r²SCAN+rVV10 then chose among several forms. It carries a layer of C₆H₅S from PhSH, held by S–Hf bonds, in place of some of the face's OH (PhSH + OH* → C₆H₅S* + H₂O), with 5 in the cell, or 4.2 per nm². Learned potentials proposed that packing, and it's full by our own criterion. For each sort of loss up to three molecules were tried, from the half that the potential finds better held (or the nearest pairs, for a disulfide), and the easiest is given. A weaker one may go sooner, and the last ones later. For this record DFT relaxed all but the 49 held atoms of the slab's 155 (Hf₂₈C₃₀H₃₄S₅O₅₈), in a periodic cell of 11.05 by 10.82 Å at 92° (1.19 nm²) that is 32.5 Å high.", "dft": "Plane-wave PAW DFT, with a cutoff of 540 eV (around which the plane waves fade out), the Γ point alone, Gaussian smearing of 0.01 eV and a dipole correction. Each gas is one molecule in a box, at the same cutoff. Structures were converged on r²SCAN+rVV10's own forces, to 0.03 eV/Å unless a doubt says otherwise, by our optimiser, in which a learned potential only chooses the next point. Each energy is then a single point with a search for lower electronic states, magnetic ones included. The values in HSE06-D3(BJ), optB88-vdW, rev-vdW-DF2 and ωB97M-V are such single points on r²SCAN+rVV10's structures, and not those methods' own minima or saddles.", "search_for_poses": "The bound state is the lowest unreacted one that the searches for reactions met, so only places near the reacting sites were tried.", "search_for_reactions": "The sorts of reaction were chosen by rule, from the molecule's groups and the face's sites. Each was searched with the potential PET-MAD (PET-MAD-S 1.6, learned from r²SCAN without spin), with D3(BJ) added, from many docked starts at a few sites of each kind, by climbing from half-made bonds and by driving them. DFT followed the likeliest paths of the likeliest sorts, going by their tops and by how firmly their products are held. A product is its own path's, and a lower one may lie at another site. A saddle has a negative curvature in DFT, and was followed down on both sides. No barrier was searched for between the gas, the bound state and a path's own start. A lower path, or another reaction altogether, may exist.", "warnings": "The optimiser's points go through the program's interface for dynamics, which can warn of a trajectory's energy whenever the search jumps to an unrelated structure. A real change of electronic state at a given structure shows against its single point, and is then listed as a doubt.", "states": "All of these are r²SCAN+rVV10's, unless a key names another method. An atom's number is its place in the cell, and a bonded neighbour is any atom within about 1.3 times the sum of the covalent radii, which at a saddle can be a mere contact. Energies count from the surface before the step, with any arriving gas far away. An imaginary wavenumber is from DFT's curvature along a direction that the optimiser's model gave, so its size is a lower limit. A slab's gap and edges are those of the whole thin slab at its k-points, surface states and underside included, so they aren't the material's own. Where a molecule has no bound empty level, its LUMO is a state of its box. The dipole is the whole cell's, and is positive where its positive end is on top. Positions are those of the molecule and the atoms that hold it, with the vacuum along +z."}, "known_errors": ["This method's transition states missed our check against measurements: r²SCAN+rVV10 put 18 of 19, mostly of small molecules on silicon and metals, lower against the gas than experiments do, and was off by 0.38 eV on average (76% of their mean size, or 3.7 decades in a rate at 250 °C), and rev-vdW-DF2 by 0.30 eV (59%). A second check judged r²SCAN+rVV10's mean errors by pass marks that we fixed beforehand. Its measurements are mostly of small molecules, and its desorptions mostly of weakly bound ones, near 200 K. The 55 free-energy barriers to desorption from metals were 22% off, mostly too high, which passes, but is no better than guessing one value for all (rev-vdW-DF2 was 30% off, mostly too low, and misses). Without Au and Ag r²SCAN+rVV10's error is 32%, which would miss. The 31 on bare oxides and graphite were 18% off, which passes (rev-vdW-DF2 was 29% off, and misses). The 20 prefactors of desorption were 1.5 decades off, mostly too high, which only just passes, but is no better than guessing one value for all. The 16 free-energy barriers to a first reaction on metals were 26% off, mostly too low, which misses (rev-vdW-DF2 was 26% off, mostly too low, and misses). The 14 free-energy barriers to a layer's decomposition on metals were 51% off, mostly too high, which misses, and is no better than guessing one value for all (rev-vdW-DF2 was 50% off, and misses). The worst was four times too high, in a perfect layer that left its fragments no free site, and 3 more layers gave no value. The 10 chances that a precursor reacts at a collision were 4.2 decades off, too high in 8, which misses, and is no better than guessing one value for all (rev-vdW-DF2 was 4.0 decades off, too high in 8, and misses). About half of those references are our estimates from the dose that saturates a face, whereas the calculation is for its best site. The 12 chances that H₂ or CH₄ reacts at a collision with a metal were 1.6 decades off, too high in 12, which passes (rev-vdW-DF2 was 1.0 decades off, too high in 10, and passes). The 43 full layers' densities were 27% off, which misses. On metals the outcome was right for 42 of 43 molecules that react on heating, and 18 of 27 that leave whole, which misses. Another 5 of its slowest cases hadn't ended. No rate was checked for a precursor of Mo, Ru or Hf, on a native oxide, or for any precursor on a layer.", "Outside the rates, energies are electronic ones, extrapolated to no smearing, with no zero-point, thermal or entropy terms and no spin–orbit coupling. They hold for this slab and coverage, and the slab's size wasn't varied for this case.", "The layer is one small, perfect patch, and its neighbours' rearranging adds noise to every energy. A molecule beside a gap, a step or an earlier loss may go much sooner. One that has made further bonds to the face or to its neighbours, which this layer leaves out, may go much later.", "These are calculated steps on ideal slabs, and no forecast of whether or where a film grows, even where the methods agree. A rule that we built on such steps called 22 of 50 published cases of selective deposition rightly (44%), where always saying “no selectivity” gets 25."], "doubts": ["This is one patch of 1.2 nm² of one glass, whose sites differ from each other and from other patches'.", "Some of these results are doubtful; see the notes after them."], "binding": {"value": {"quantity": "adsorption energy, which is negative where it binds. With its sign turned it's the barrier to desorption, if none lies in the way of adsorption", "eV": {"r²SCAN+rVV10": -1.12, "HSE06-D3(BJ)": -0.99, "optB88-vdW": -1.05, "rev-vdW-DF2": -0.97, "ωB97M-V": -1.14}, "agreement": "The slab's 5 methods with dispersion agree on the sign, and span 0.17 eV, or 15% of r²SCAN+rVV10's value."}, "held_by": "1 bond between its O and the face's Hf, 1 hydrogen bond between its H and the face's O and 1 hydrogen bond between its H and the face's S", "shortest_distances_Å": {"its O to the face's Hf": 2.37, "its H to the face's O": 1.98, "its H to the face's S": 2.39}, "states": {"the surface alone": {"bonded_neighbours_Å": {"O68": "Hf82 2.02, Hf48 2.12, Hf64 2.19", "Hf71": "O79 2.05, O56 2.05, O70 2.07, O61 2.13, O67 2.14, S120 2.58"}, "bader_charges_e": {"O68": -1.35, "Hf71": 2.64}, "gap_eV": {"r²SCAN+rVV10": 2.83, "HSE06-D3(BJ)": 3.59}, "band_edges_from_the_vacuum_eV": {"r²SCAN+rVV10": {"highest_filled": -4.76, "lowest_empty": -1.93}, "HSE06-D3(BJ)": {"highest_filled": -5.1, "lowest_empty": -1.51}}, "dipole_e_Å": 0.12}, "the free molecule": {"bonded_neighbours_Å": {"O156": "H157 0.96, H158 0.96", "H158": "O156 0.96"}, "bader_charges_e": {"O156": -1.13, "H158": 0.57}, "homo_lumo_gap_eV": {"r²SCAN+rVV10": 7.22, "HSE06-D3(BJ)": 7.97}}, "the bound molecule": {"bonded_neighbours_Å": {"O68": "Hf82 2.06, Hf48 2.15, Hf64 2.24", "Hf71": "O56 2.04, O79 2.07, O70 2.10, O67 2.21, O61 2.22, O156 2.37, S120 2.62", "O156": "H157 0.98, H158 0.98, Hf71 2.37", "H158": "O156 0.98"}, "bader_charges_e": {"O68": -1.37, "Hf71": 2.68, "O156": -1.24, "H158": 0.62, "sum over the atoms from the gas": -0.01}, "gap_eV": {"r²SCAN+rVV10": 2.84, "HSE06-D3(BJ)": 3.62}, "dipole_e_Å": 0.13}}, "vibrations": {"method": "r²SCAN+rVV10, harmonic, with imaginary wavenumbers written as negative", "moving_atoms": "H2O2", "zero_point_energy_less_the_reactants_eV": 0.11, "wavenumbers_per_cm": [3554, 3488, 1634, 712, 647, 576, 397, 376, 334, 308, 236, 174]}, "positions_Å": "Hf48 3.39 7.98 12.18; O56 6.79 6.88 13.45; O61 8.25 4.74 14.80; Hf64 2.21 10.12 14.77; O67 7.98 8.78 14.85; O68 3.01 8.09 14.29; O70 5.77 5.45 15.75; Hf71 7.41 6.71 15.39; O79 9.46 6.86 15.61; Hf82 1.83 6.87 15.45; S120 6.92 6.20 17.90; O156 5.58 8.19 15.69; H157 5.15 8.07 16.56; H158 4.83 8.07 15.07"}, "reactions": [{"sort": "the group's replacement by the co-reactant", "equation": "C₆H₅S* + H₂O → PhSH + OH*", "reacting_bonds": {"where_the_path's_search_began": "at a Hf atom bonded to four O and three S, for the third molecule that was tried", "bonds_to_form": ["H157–S120", "O156–Hf55"], "bonds_to_break": ["O156–H157"], "bonds_free_to_break_or_stay": ["S120–Hf55", "S120–Hf71"]}, "outcome": "Two saddles were found on the path.", "doubts": ["Some of these results are doubtful; see the notes after them."], "values": [{"quantity": "barrier, from the bound molecule to the highest saddle", "eV": {"r²SCAN+rVV10": 1.27, "HSE06-D3(BJ)": 1.29, "optB88-vdW": 1.28, "rev-vdW-DF2": 1.24, "ωB97M-V": 1.38}, "agreement": "The slab's 5 methods with dispersion span 0.14 eV, or 11% of r²SCAN+rVV10's value."}, {"quantity": "energy of the highest saddle, from the reactants apart", "eV": {"r²SCAN+rVV10": 0.15, "HSE06-D3(BJ)": 0.3, "optB88-vdW": 0.24, "rev-vdW-DF2": 0.27, "ωB97M-V": 0.24}, "agreement": "The slab's 5 methods with dispersion agree on the sign, and span 0.15 eV, or 100% of r²SCAN+rVV10's value."}, {"quantity": "reaction energy with all the products on the surface, from the reactants apart", "eV": {"r²SCAN+rVV10": -0.75, "HSE06-D3(BJ)": -0.52, "optB88-vdW": -0.8, "rev-vdW-DF2": -0.74, "ωB97M-V": -0.72}, "agreement": "The slab's 5 methods with dispersion agree on the sign, and span 0.28 eV, or 37% of r²SCAN+rVV10's value."}, {"quantity": "reaction energy with the by-product in the gas, from the reactants apart", "eV": {"r²SCAN+rVV10": 0.03, "HSE06-D3(BJ)": 0.42, "optB88-vdW": 0.16, "rev-vdW-DF2": 0.0, "ωB97M-V": 0.14}, "agreement": "The slab's 5 methods with dispersion span 0.42 eV."}, {"quantity": "desorption energy of the by-product, which includes the surface's relaxation afterwards, with no barrier searched for", "eV": {"r²SCAN+rVV10": 0.78, "HSE06-D3(BJ)": 0.94, "optB88-vdW": 0.96, "rev-vdW-DF2": 0.74, "ωB97M-V": 0.86}, "agreement": "The slab's 5 methods with dispersion agree on the sign, and span 0.22 eV, or 28% of r²SCAN+rVV10's value."}], "notes": ["Where two minima follow each other on the path, the saddle between them wasn't located. They can differ in conformation or in bonding."], "states": [{"state": "the path's start", "is": "a minimum", "energy_eV": -0.12, "lengths_Å": {"H157–S120": 4.43, "O156–Hf55": 3.98, "O156–H157": 0.97, "S120–Hf55": 3.17, "S120–Hf71": 2.56}, "other_bonds_since_the_reactants": "Hf74–O92 parted"}, {"state": "saddle 1", "is": "a saddle", "energy_eV": 0.15, "lengths_Å": {"H157–S120": 2.05, "O156–Hf55": 3.11, "O156–H157": 0.99, "S120–Hf55": 3.57, "S120–Hf71": 2.55}, "angles_deg": {"O156–H157–S120": 167, "Hf55–S120–H157": 60, "Hf71–S120–H157": 102, "H157–O156–Hf55": 80, "S120–Hf55–O156": 53}, "imaginary_wavenumber_per_cm": 47, "bonded_neighbours_Å": {"Hf55": "O80 2.00, O70 2.12, O72 2.12, O92 2.17, S144 2.56, S108 2.56", "Hf71": "O79 2.03, O56 2.04, O70 2.11, O61 2.14, O67 2.19, S120 2.55", "S120": "C121 1.76, Hf71 2.55", "O156": "H158 0.97, H157 0.99", "H157": "O156 0.99"}, "bader_charges_e": {"Hf55": 2.58, "Hf71": 2.64, "S120": -0.52, "O156": -1.22, "H157": 0.58}, "gap_eV": {"r²SCAN+rVV10": 2.94, "HSE06-D3(BJ)": 3.7}, "dipole_e_Å": 0.19, "other_bonds_since_the_reactants": "Hf74–O92 parted"}, {"state": "intermediate 1", "is": "a minimum", "energy_eV": -0.29, "lengths_Å": {"H157–S120": 1.84, "O156–Hf55": 2.21, "O156–H157": 1.02, "S120–Hf55": 4.03, "S120–Hf71": 2.57}}, {"state": "intermediate 2", "is": "a minimum", "energy_eV": 0.05, "lengths_Å": {"H157–S120": 1.84, "O156–Hf55": 2.44, "O156–H157": 1.04, "S120–Hf55": 4.16, "S120–Hf71": 2.77}, "other_bonds_since_the_reactants": "Hf71–O156 formed"}, {"state": "saddle 2", "is": "a saddle", "energy_eV": 0.06, "lengths_Å": {"H157–S120": 1.64, "O156–Hf55": 2.37, "O156–H157": 1.17, "S120–Hf55": 4.12, "S120–Hf71": 2.85}, "angles_deg": {"O156–H157–S120": 159, "Hf55–S120–H157": 31, "Hf71–S120–H157": 59, "H157–O156–Hf55": 102, "S120–Hf55–O156": 40}, "imaginary_wavenumber_per_cm": 242, "bonded_neighbours_Å": {"Hf55": "O80 2.01, O72 2.07, O70 2.14, O156 2.37, O92 2.39, S108 2.57, S144 2.59", "Hf71": "O56 2.01, O79 2.06, O70 2.12, O61 2.14, O67 2.18, O156 2.39, S120 2.85", "S120": "H157 1.64, C121 1.77, Hf71 2.85", "O156": "H158 0.97, H157 1.17, Hf55 2.37, Hf71 2.39", "H157": "O156 1.17, S120 1.64"}, "bader_charges_e": {"Hf55": 2.6, "Hf71": 2.69, "S120": -0.43, "O156": -1.26, "H157": 0.47}, "gap_eV": {"r²SCAN+rVV10": 3.02, "HSE06-D3(BJ)": 3.77}, "dipole_e_Å": 0.17}, {"state": "the path's end", "is": "a minimum", "energy_eV": -0.75, "lengths_Å": {"H157–S120": 1.36, "O156–Hf55": 2.2, "O156–H157": 2.69, "S120–Hf55": 4.8, "S120–Hf71": 4.4}, "bonded_neighbours_Å": {"Hf55": "O80 2.01, O72 2.09, O70 2.10, O156 2.20, S144 2.57, S108 2.58", "Hf71": "O56 2.00, O79 2.05, O156 2.10, O61 2.13, O67 2.14, O70 2.17", "S120": "H157 1.36, C121 1.76", "O156": "H158 0.97, Hf71 2.10, Hf55 2.20", "H157": "S120 1.36"}, "bader_charges_e": {"Hf55": 2.58, "Hf71": 2.72, "S120": 0.01, "O156": -1.3, "H157": 0.05}, "gap_eV": {"r²SCAN+rVV10": 3.0, "HSE06-D3(BJ)": 3.76}, "dipole_e_Å": 0.18, "other_bonds_since_the_reactants": "Hf71–O156 formed, and Hf55–O92 parted"}, {"state": "the surface after the step", "is": "a minimum", "lengths_Å": {"O156–Hf55": 2.2}, "bonded_neighbours_Å": {"Hf55": "O80 2.02, O72 2.10, O70 2.11, O156 2.20, S108 2.55, S144 2.57", "Hf71": "O56 2.01, O79 2.06, O156 2.10, O61 2.13, O67 2.14, O70 2.16", "O156": "H158 0.97, Hf71 2.10, Hf55 2.20"}, "bader_charges_e": {"Hf55": 2.57, "Hf71": 2.72, "O156": -1.3}, "gap_eV": {"r²SCAN+rVV10": 2.92, "HSE06-D3(BJ)": 3.67}, "band_edges_from_the_vacuum_eV": {"r²SCAN+rVV10": {"highest_filled": -4.91, "lowest_empty": -1.99}, "HSE06-D3(BJ)": {"highest_filled": -5.27, "lowest_empty": -1.6}}, "dipole_e_Å": 0.14, "other_bonds_since_the_reactants": "Hf71–O156 formed, and Hf55–O92 parted"}, {"state": "the leaving gas", "is": "a molecule of C₆H₆S", "lengths_Å": {"H157–S120": 1.34}, "bonded_neighbours_Å": {"S120": "H157 1.34, C121 1.76", "H157": "S120 1.34"}, "bader_charges_e": {"S120": 0.1, "H157": -0.04}, "homo_lumo_gap_eV": {"r²SCAN+rVV10": 4.36, "HSE06-D3(BJ)": 5.11}}], "positions_Å": {"saddle 1": "Hf55 4.19 4.89 17.17; O56 6.77 6.87 13.47; O61 8.28 4.73 14.83; O67 7.91 8.73 14.88; O70 5.79 5.52 15.93; Hf71 7.50 6.64 15.36; O72 5.31 3.09 17.31; O79 9.50 6.84 15.61; O80 3.18 5.28 15.48; O92 2.73 3.29 17.07; S108 3.86 4.69 19.70; S120 6.85 7.20 17.77; C121 7.82 7.86 19.07; C122 8.96 8.63 18.90; C123 9.61 9.15 20.01; C124 9.12 8.94 21.30; C125 7.99 8.16 21.47; C126 7.35 7.61 20.37; H127 9.35 8.83 17.91; H128 10.51 9.73 19.87; H129 9.63 9.37 22.15; H130 7.59 7.97 22.47; H131 6.46 7.01 20.51; S144 3.24 7.24 17.54; O156 6.66 4.46 19.02; H157 6.86 5.36 18.67; H158 6.13 4.61 19.82", "the surface after the step": "Hf55 4.71 5.48 17.02; O56 6.82 6.85 13.40; O61 8.27 4.73 14.79; O67 7.88 8.70 14.91; O70 5.43 7.08 15.84; Hf71 7.46 6.63 15.29; O72 5.48 3.54 16.79; O79 9.49 6.82 15.62; O80 3.32 5.33 15.57; S108 5.11 5.21 19.52; S144 2.67 6.78 17.86; O156 6.89 5.80 17.13; H158 7.46 5.29 17.73"}, "notes_on_the_results": {"doubts": ["Its top has no imaginary vibration among the atoms that were moved, so it's very flat, or needs more of the face to move.", "The path's start lies 0.99 eV above the adsorbed complex. No path up to it was converged, so a higher saddle may lie there."]}}], "rates": {"about": "Rates are by transition-state theory, from each named method's energies on r²SCAN+rVV10's structures, with a value for each temperature. The spread is the range of the methods' logarithms. rev-vdW-DF2 and optB88-vdW are close kin, so their agreement shows little. Gases are ideal, with their translation, rigid rotation, symmetry number and spin. Calculated vibrations are r²SCAN+rVV10's harmonic ones, of the whole molecule and of the surface's light atoms that it engages. A small imaginary one counts as real, and any under 50 cm⁻¹ is raised to that. Every site is taken to cover 0.2 nm², to match the calculated one, to ignore its neighbours and to trap each molecule that strikes it while it's empty. Desorption follows from that by detailed balance. “At once” marks a constant over kT/h, about 10¹³ s⁻¹, where this theory fails and no spread is given. A reaction's rate is how fast an unreacted site is converted for good, if that were its only reaction. A layer's group that leaves as a molecule counts as lost only once it's in the gas. The rate includes the wait for a molecule, so it can't exceed the collisions, and methods that all reach that limit may still differ on the barrier. Tunnelling, other conformers and a weakly bound molecule's free gliding are left out, so the spread isn't the whole error. These are single steps on an ideal face, and not rates of growth. Where a top has no imaginary vibration, its softest one is taken as the reaction's.", "celsius": [150, 250, 350, 450], "gas_pressure_Pa": 10, "log10_collisions_with_a_site_per_second": [4.8, 4.7, 4.7, 4.7], "the_whole_molecule": {"vibrations": "calculated", "entropy_of_adsorption_J_per_mol_K_at_250_C_and_1_bar": -153, "desorption": {"log10_prefactor_per_second_at_250_C": 16.5, "arrhenius_activation_energy_eV_at_250_C": {"r²SCAN+rVV10": 1.01, "rev-vdW-DF2": 0.87, "optB88-vdW": 0.94, "HSE06-D3(BJ)": 0.89, "ωB97M-V": 1.04}, "log10_rate_constant_per_second": {"r²SCAN+rVV10": [4.4, 6.8, 8.3, 9.4], "rev-vdW-DF2": [6.2, 8.2, 9.5, 10.5], "optB88-vdW": [5.3, 7.4, 8.9, 9.9], "HSE06-D3(BJ)": [5.9, 8.0, 9.3, 10.3], "ωB97M-V": [4.2, 6.5, 8.1, 9.3], "spread": [2.0, 1.7, 1.4, 1.2]}}, "log10_share_of_sites_taken_if_it_did_not_react": {"r²SCAN+rVV10": [-0.2, -2.0, -3.6, -4.8], "rev-vdW-DF2": [-1.4, -3.5, -4.8, -5.8], "optB88-vdW": [-0.6, -2.7, -4.2, -5.2], "HSE06-D3(BJ)": [-1.2, -3.2, -4.6, -5.6], "ωB97M-V": [-0.1, -1.8, -3.4, -4.6], "spread": [1.3, 1.7, 1.4, 1.2]}}, "reactions": [{"equation": "C₆H₅S* + H₂O → PhSH + OH*", "vibrations": "calculated", "over_its_transition_state_from_the_bound_molecule": {"log10_prefactor_per_second_at_250_C": 12.2, "arrhenius_activation_energy_eV_at_250_C": {"r²SCAN+rVV10": 1.25, "rev-vdW-DF2": 1.22, "optB88-vdW": 1.27, "HSE06-D3(BJ)": 1.27, "ωB97M-V": 1.36}, "log10_rate_constant_per_second": {"r²SCAN+rVV10": [-2.7, 0.2, 2.1, 3.5], "rev-vdW-DF2": [-2.4, 0.4, 2.3, 3.7], "optB88-vdW": [-2.9, 0.0, 2.0, 3.4], "HSE06-D3(BJ)": [-3.0, -0.1, 1.9, 3.3], "ωB97M-V": [-4.0, -0.9, 1.2, 2.7], "spread": [1.6, 1.3, 1.1, 1.0]}}, "log10_reverse_rate_constant_per_second": {"r²SCAN+rVV10": [-0.1, 2.1, 3.6, 4.6], "rev-vdW-DF2": [-1.5, 1.0, 2.6, 3.8], "optB88-vdW": [-1.8, 0.7, 2.4, 3.6], "HSE06-D3(BJ)": [0.8, 2.8, 4.2, 5.2], "ωB97M-V": [-0.9, 1.5, 3.0, 4.2], "spread": [2.6, 2.1, 1.8, 1.6]}, "desorption_of_its_by_product": {"log10_prefactor_per_second_at_250_C": 16.9, "arrhenius_activation_energy_eV_at_250_C": {"r²SCAN+rVV10": 0.68, "rev-vdW-DF2": 0.63, "optB88-vdW": 0.85, "HSE06-D3(BJ)": 0.83, "ωB97M-V": 0.76}, "log10_rate_constant_per_second": {"r²SCAN+rVV10": [8.8, 10.4, 11.4, 12.1], "rev-vdW-DF2": [9.3, 10.8, 11.8, 12.4], "optB88-vdW": [6.7, 8.7, 10.0, 10.9], "HSE06-D3(BJ)": [6.9, 8.9, 10.1, 11.0], "ωB97M-V": [7.8, 9.6, 10.7, 11.6], "spread": [2.6, 2.1, 1.8, 1.5]}}, "log10_chance_that_a_colliding_molecule_reacts_before_it_leaves": {"r²SCAN+rVV10": [-7.1, -6.6, -6.2, -5.9], "rev-vdW-DF2": [-8.6, -7.8, -7.2, -6.8], "optB88-vdW": [-8.2, -7.4, -6.9, -6.5], "HSE06-D3(BJ)": [-8.9, -8.0, -7.4, -7.0], "ωB97M-V": [-8.2, -7.5, -7.0, -6.6], "spread": [1.8, 1.4, 1.2, 1.1]}, "log10_rate_per_site_per_second": {"r²SCAN+rVV10": [-2.9, -1.9, -1.5, -1.3], "rev-vdW-DF2": [-3.8, -3.0, -2.5, -2.1], "optB88-vdW": [-3.5, -2.7, -2.2, -1.9], "HSE06-D3(BJ)": [-4.1, -3.3, -2.7, -2.3], "ωB97M-V": [-4.1, -2.8, -2.3, -1.9], "spread": [1.2, 1.4, 1.2, 1.0]}}]}, "notes_on_the_results": {"doubts": ["The layer is crowded, in that its weakest molecule gains 0.7 eV less than a lone one in r²SCAN+rVV10. Any one molecule's loss can relieve that, so a fast loss may only thin the layer."]}, "run_times": ["r²SCAN+rVV10 relaxation, with the learned potential PET-MAD choosing the steps, 5 runs (145 to 158 atoms): 61 to 352 s each on 16 vCPUs (AMD EPYC, Intel Xeon).", "r²SCAN+rVV10 single point, with a search for lower electronic states, 11 runs (145 to 158 atoms): 222 to 920 s each on 16 vCPUs (AMD EPYC, Intel Xeon).", "r²SCAN+rVV10 relaxation of a molecule in the DFT code, with the learned potential PET-MAD choosing the steps, 2 runs (3 to 13 atoms): 14 to 28 s each on 8 vCPUs (AMD EPYC, Intel Xeon).", "r²SCAN+rVV10 single point of a molecule in the DFT code, with a search for lower electronic states, 2 runs (3 to 13 atoms): 15 to 50 s each on 8 vCPUs (AMD EPYC, Intel Xeon).", "search for the step's paths with the learned potential PET-MAD and D3(BJ) (158 atoms): 5,174 s on 32 vCPUs (AMD EPYC).", "r²SCAN+rVV10 search for saddles and their ends in the DFT code, with the learned potential PET-MAD choosing the steps (158 atoms): 3,616 s on 16 vCPUs (AMD EPYC).", "anneals by molecular dynamics, and relaxations with a learned potential, and not DFT (145 atoms): 48 s on one shared H100.", "rev-vdW-DF2 single point of a molecule in the DFT code, with a search for lower electronic states, 2 runs (3 to 13 atoms): 9 to 66 s each on 8 vCPUs (AMD EPYC, Intel Xeon).", "optB88-vdW single point of a molecule in the DFT code, with a search for lower electronic states, 2 runs (3 to 13 atoms): 16 to 69 s each on 8 vCPUs (AMD EPYC, Intel Xeon).", "HSE06-D3(BJ) single point of a molecule in the DFT code, with a search for lower electronic states, 2 runs (3 to 13 atoms): 10 to 74 s each on 8 vCPUs (AMD EPYC, Intel Xeon).", "ωB97M-V single point of a molecule in the DFT code, with a search for lower electronic states, 2 runs (3 to 13 atoms): 44 to 148 s each on 8 vCPUs (AMD EPYC, Intel Xeon).", "rev-vdW-DF2 single point, with a search for lower electronic states (155 atoms): 76 s on 16 vCPUs (AMD EPYC).", "optB88-vdW single point, with a search for lower electronic states (155 atoms): 726 s on 16 vCPUs (Intel Xeon).", "HSE06-D3(BJ) single point, with a search for lower electronic states (155 atoms): 24 s on one H100.", "ωB97M-V single point, with a search for lower electronic states (155 atoms): 51 s on one H100.", "rev-vdW-DF2 single points on 5 structures in the DFT code, with a search for lower electronic states (158 atoms): 492 s on 16 vCPUs (Intel Xeon).", "optB88-vdW single points on 5 structures in the DFT code, with a search for lower electronic states (158 atoms): 411 s on 16 vCPUs (AMD EPYC).", "HSE06-D3(BJ) single points on 5 structures in the DFT code, with a search for lower electronic states (158 atoms): 2,571 s on 16 vCPUs (AMD EPYC).", "ωB97M-V single points on 5 structures in the DFT code, with a search for lower electronic states (158 atoms): 11,315 s on 16 vCPUs (AMD EPYC).", "r²SCAN+rVV10 force constants by finite differences in the DFT code, 9 runs (145 to 158 atoms): 320 to 2,880 s each on 16 vCPUs (AMD EPYC, Intel Xeon).", "r²SCAN+rVV10 force constants by finite differences in the DFT code, 2 runs (3 to 13 atoms): 57 to 779 s each on 8 vCPUs (AMD EPYC, Intel Xeon)."]}